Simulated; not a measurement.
{"formula": "MgCo4O8", "space_group": "R3m", "property": "electric field gradients and quadrupole couplings", "method": {"name": "r²SCAN+U (U = 2.3 eV on Co)", "program": "dft", "known_error": "In our tests on 74 crystals, none a known magnet or with a U, 83 quadrupole couplings lay typically 10% from the measured ones, but small ones can be far off, and in four salts with nearly degenerate d orbitals Fe's Mössbauer splittings were mostly 1.6 to 3 times too large."}, "notes": ["The gradients are for atoms at rest. Vzz is the tensor's principal value of largest size. A coupling is the size of eQVzz/h, for the isotope's tabulated quadrupole moment Q (Stone, IAEA, INDC(NDS)-0833, 2021). A site's number counts its element's sites in the structure's order.", "The gradients are those of the magnetic state, whose order, uneven filling of the orbitals or slight distortion can give a site a gradient or an asymmetry that the structure's symmetry forbids. Where it makes a site's atoms differ, the largest is given. An NQR line leaves out the hyperfine field of that order, which would split it.", "The remaining notes are on the crystal's structure and ground state.", "In our tests on oxides, the gap in r²SCAN with a U missed measured ones by 0.5 eV on average, and was about as often too wide as too narrow.", "r²SCAN+U can choose the wrong magnetic order, or give one to a crystal that really has none."], "caution": "The crystal's structure or ground state is in some doubt; see the notes after the results.", "values": {"sites": {"Mg": {"Vzz_1e21_V_per_m2": -1.46, "asymmetry": 0.0, "isotope": "25Mg", "quadrupole_coupling_size_MHz": 7.04, "highest_NQR_line_MHz": 2.11}, "Co1": {"Vzz_1e21_V_per_m2": 3.81, "asymmetry": 0.0, "Vzz_axis": "along c (towards a neighbouring O)", "isotope": "59Co", "quadrupole_coupling_size_MHz": 38.7, "highest_NQR_line_MHz": 8.29}, "Co2": {"Vzz_1e21_V_per_m2": -12.8, "asymmetry": 0.08, "Vzz_axis": "towards a neighbouring O", "isotope": "59Co", "quadrupole_coupling_size_MHz": 130, "highest_NQR_line_MHz": 27.9}, "O1": {"Vzz_1e21_V_per_m2": -0.104, "asymmetry": 0.0, "isotope": "17O", "quadrupole_coupling_size_MHz": 0.064, "highest_NQR_line_MHz": 0.019}, "O2": {"Vzz_1e21_V_per_m2": -3.57, "asymmetry": 0.0, "isotope": "17O", "quadrupole_coupling_size_MHz": 2.21, "highest_NQR_line_MHz": 0.664}, "O3": {"Vzz_1e21_V_per_m2": -7.38, "asymmetry": 0.17, "isotope": "17O", "quadrupole_coupling_size_MHz": 4.57, "highest_NQR_line_MHz": 1.36}, "O4": {"Vzz_1e21_V_per_m2": -8.63, "asymmetry": 0.56, "isotope": "17O", "quadrupole_coupling_size_MHz": 5.34, "highest_NQR_line_MHz": 1.52}}}, "structure": {"cell": {"a": 5.654, "c": 14.442}, "sites": [["Mg", "3a", 0, 0, 0], ["Co", "3a", 0, 0, 0.3773], ["Co", "9b", 0.1633, 0.8367, 0.8347], ["O", "3a", 0, 0, 0.2394], ["O", "3a", 0, 0, 0.7655], ["O", "9b", 0.1514, 0.8486, 0.0953], ["O", "9b", 0.1826, 0.8174, 0.568]], "relaxed_in": "r²SCAN+U (U = 2.3 eV on Co)", "starting_structure": "a calculated one from the Materials Project"}, "ground_state": {"method": "r²SCAN+U", "program": "dft", "energy_above_hull_meV_per_atom": 132, "magnetic_order": "antiferromagnetic"}, "notes_on_the_results": {"notes": ["By Löwdin's projections, Co1's d orbitals hold 7.20 electrons, and dxy + dx²−y² − (dxz + dyz)/2 − dz² is +0.16, with z along the axis of Vzz; Co2's d orbitals hold 7.10 electrons, and dxy + dx²−y² − (dxz + dyz)/2 − dz² is −0.52, with z along the axis of Vzz. These counts move charge from anions to cations, so they compare only between sites with like neighbours, and to about 0.03 electron. A positive imbalance makes Vzz more positive, but uneven p orbitals, which aren't counted, often outweigh it.", "The remaining notes are on the crystal's structure and ground state.", "Another structure of this formula, one from the Materials Project in space group C2, lies 38 meV per atom below the crystal.", "The electrons with a U may settle in several states, and this is the lowest that a search found in this cell."]}, "run_times": {"this_property": ["r²SCAN+U single point with electric field gradients (26 atoms, 200 k-points, spin-polarised): 1.9 min on 16 vCPUs (Intel Xeon).", "r²SCAN+U single point (26 atoms, 200 k-points, spin-polarised): 66 s on 16 vCPUs (Intel Xeon).", "Together these used 48 vCPU-minutes."]}}